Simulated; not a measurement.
{"material": "amorphous Ti₁O₁.₄₅N₀.₃₆ on monolayer WS₂", "family": "amorphous insulators on monolayer channels", "design": {"channel": "WS2", "host": "Ti", "guest": null, "share": 0.3, "nitrogen": 0.2}, "what": "one periodic stack of amorphous Ti₁O₁.₄₅N₀.₃₆ and monolayer WS₂, with two interfaces", "formula": "Ti42W12H8N16O64S24", "method": "A stack is periodic, with one perfect trigonal prismatic sheet of 12 formula units between the two faces of a film of the insulator. The film was melted and quenched alone by the learned potential PET-MAD, with every mass set to 25 u, and four hydrogens on each face, which extra anions balance (two H₂O in an oxide). Restraints kept it within 21 Å, the anions apart, and each hydrogen on an anion near its face. That potential, with D3's dispersion, laid the sheet on the film and set the stack's height. Then r²SCAN+rVV10 relaxed its atoms for up to about eight steps at Γ, and r²SCAN at one other k-point lined up the sheet and the film's middle by the potentials at their atoms. The insulator's edges are medians over 6 cells of the glass alone, which PET-MAD quenched and r²SCAN relaxed. They are from PBE0 with 1/ε∞ of exact exchange, in one snapshot of PET-MAD's zero-point and 300 K vibrations. The sheet is cut from the 2H crystal, as r²SCAN+rVV10 relaxes that. Its edges are the free sheet's in HSE06, each moved as spin–orbit coupling moves r²SCAN's. The code is our DFT code, but for the crystal, the spin–orbit shifts and the glass's ε∞, which are VASP's.", "check_against_measurements": {"summary": "This method failed its check, against 20 barriers for holes by photoemission on MoS₂ and WS₂ of one or more layers. A change of insulator was 1.31 eV off (root mean square), where 0.5 was allowed and predicting no change gives 1.28. The values were 1.0 eV off, and the worst, one each of TiO₂ and ZnO, 2.5 eV. Three changes of channel on silica were 0.95 eV off, against 0.57. Six conduction edges by internal photoemission were from 0.4 eV too low to 1.4 eV too high. These figures are from before hydrogen was tethered to the anions in the melt. The channel's gap, which the barrier for electrons subtracts, is unchecked, as are the density, the permittivity and the bonds.", "properties": {}}, "caveats": ["The barriers rest on the dipoles of the film's faces, which the potential and the assumed amount of hydrogen set, and the standard errors leave that out. The potential feels no long-range field, and nothing keeps a film unpolarised. So a stack's barriers are for the film's middle, between faces whose own can differ by 2 eV. An insulator that is grown on a sheet may meet it quite differently, and its screening of the sheet's gap isn't included.", "A stack has a gap if r²SCAN gives it over 0.3 eV at its one k-point. The others are averaged in, and the mean is unsound if they are the majority.", "By our own rule, a cell is partly crystallised if its cations' strongest Bragg peak is over half a perfect crystal's. Glassy ones have 0.15 to 0.4 of it, and some lie between.", "The hybrid's gaps of these glasses can miss those of real films by about 2 eV either way. Silica's is 9.9 eV against a measured 8.9 (Afanas'ev and Stesmans, 2000).", "The quick quench leaves defects in some films, such as molecules of water, or silicon with under four anions."], "this_stack": {"electron_barrier_ev": -0.059, "hole_barrier_ev": 1.406, "r2scan_gap_at_one_k_point_ev": 1.681}, "mean_of_all_stacks": {"electron_barrier_ev": -0.058, "hole_barrier_ev": 1.405, "percent_with_a_gap": 100.0}, "partly_crystallised": false, "strongest_bragg_peak_of_the_cations": 0.363, "closest_pair_across_without_hydrogen": {"atoms": "S–O", "angstrom": 2.98}, "hydrogens_on_no_anion": 0, "oxygens_with_two_or_more_hydrogens": 0, "quench_ps": 14.4, "structure_from_learned_potential": {"lattice_angstrom": [[10.97, 0.0, 0.0], [-5.485, 9.5, 0.0], [0.0, 0.0, 23.622]], "sites_fractional": [["W", 0.1644, 0.6385, 0.0546], ["S", 0.8342, 0.3069, 0.9887], ["S", 0.831, 0.3062, 0.1204], ["W", 0.3318, 0.9724, 0.053], ["S", 0.9989, 0.6385, 0.9876], ["S", 0.9976, 0.64, 0.1199], ["W", 0.1645, 0.1387, 0.053], ["S", 0.8314, 0.8066, 0.9871], ["S", 0.8323, 0.8065, 0.1196], ["W", 0.3317, 0.4727, 0.0538], ["S", 0.9983, 0.14, 0.9875], ["S", 0.9991, 0.1381, 0.1203], ["W", 0.4985, 0.8064, 0.0542], ["S", 0.1647, 0.4722, 0.9884], ["S", 0.1662, 0.4728, 0.1207], ["W", 0.4993, 0.3071, 0.0525], ["S", 0.1657, 0.9728, 0.9866], ["S", 0.1653, 0.9717, 0.1181], ["W", 0.6655, 0.6397, 0.0535], ["S", 0.3312, 0.3065, 0.987], ["S", 0.333, 0.305, 0.1186], ["W", 0.8319, 0.9729, 0.0537], ["S", 0.4978, 0.6399, 0.9878], ["S", 0.4985, 0.6395, 0.1199], ["W", 0.6656, 0.1399, 0.0537], ["S", 0.3301, 0.8035, 0.9886], ["S", 0.3318, 0.8072, 0.12], ["W", 0.8321, 0.4729, 0.0539], ["S", 0.4992, 0.1396, 0.9873], ["S", 0.498, 0.1412, 0.1184], ["W", 0.9979, 0.8057, 0.0529], ["S", 0.6667, 0.4736, 0.987], ["S", 0.6646, 0.4725, 0.1195], ["W", 0.9991, 0.3057, 0.0549], ["S", 0.6648, 0.9732, 0.9877], ["S", 0.6651, 0.9739, 0.12], ["O", 0.4735, 0.4441, 0.7722], ["O", 0.7553, 0.0469, 0.3286], ["O", 0.1917, 0.1806, 0.7921], ["O", 0.2001, 0.8541, 0.5948], ["N", 0.1123, 0.0798, 0.4669], ["O", 0.1829, 0.3607, 0.4863], ["N", 0.312, 0.0618, 0.3221], ["Ti", 0.1127, 0.9263, 0.295], ["O", 0.2042, 0.3039, 0.2343], ["Ti", 0.5919, 0.4875, 0.7106], ["Ti", 0.5225, 0.0602, 0.4119], ["O", 0.6072, 0.25, 0.4431], ["Ti", 0.8273, 0.746, 0.3615], ["Ti", 0.0007, 0.5516, 0.7457], ["Ti", 0.4755, 0.5657, 0.3628], ["O", 0.4662, 0.2601, 0.8576], ["O", 0.7, 0.2339, 0.8774], ["Ti", 0.8524, 0.6633, 0.5048], ["Ti", 0.6701, 0.8008, 0.713], ["O", 0.7155, 0.8788, 0.6411], ["N", 0.4619, 0.0992, 0.6358], ["O", 0.9834, 0.2327, 0.2977], ["Ti", 0.4072, 0.0319, 0.5649], ["Ti", 0.2541, 0.234, 0.5022], ["O", 0.9003, 0.358, 0.7696], ["Ti", 0.2048, 0.8915, 0.6681], ["Ti", 0.7347, 0.3044, 0.512], ["O", 0.3554, 0.8831, 0.7057], ["O", 0.9127, 0.1406, 0.8418], ["Ti", 0.6738, 0.3277, 0.6482], ["N", 0.5083, 0.2827, 0.2653], ["Ti", 0.1674, 0.3929, 0.3036], ["Ti", 0.8228, 0.883, 0.5806], ["O", 0.7652, 0.9543, 0.7616], ["O", 0.6408, 0.2175, 0.34], ["Ti", 0.309, 0.7669, 0.4038], ["O", 0.0152, 0.6684, 0.5164], ["O", 0.9548, 0.1766, 0.4184], ["Ti", 0.8047, 0.2176, 0.8226], ["N", 0.4922, 0.2643, 0.7143], ["O", 0.5242, 0.7062, 0.5349], ["O", 0.7061, 0.1911, 0.6845], ["O", 0.4241, 0.704, 0.3682], ["O", 0.6903, 0.4609, 0.5028], ["O", 0.8391, 0.5955, 0.3189], ["O", 0.5511, 0.6135, 0.6657], ["N", 0.1564, 0.1576, 0.3441], ["Ti", 0.0449, 0.361, 0.4348], ["O", 0.1242, 0.5182, 0.2757], ["O", 0.5077, 0.7581, 0.7504], ["O", 0.9927, 0.9966, 0.6072], ["O", 0.7378, 0.6861, 0.7402], ["O", 0.3855, 0.0714, 0.7868], ["N", 0.6288, 0.0954, 0.7863], ["Ti", 0.3782, 0.2509, 0.7842], ["O", 0.3704, 0.2476, 0.4433], ["O", 0.1862, 0.069, 0.2338], ["Ti", 0.57, 0.9082, 0.5179], ["O", 0.8274, 0.3828, 0.2719], ["O", 0.446, 0.9379, 0.8822], ["O", 0.3275, 0.1581, 0.5583], ["Ti", 0.9046, 0.2695, 0.6911], ["N", 0.0224, 0.4589, 0.6739], ["O", 0.0681, 0.8834, 0.3741], ["O", 0.9774, 0.9543, 0.7222], ["Ti", 0.8359, 0.2619, 0.3228], ["N", 0.9685, 0.8938, 0.826], ["O", 0.2399, 0.2945, 0.6508], ["Ti", 0.3119, 0.2321, 0.2853], ["O", 0.1986, 0.5494, 0.569], ["O", 0.4721, 0.9934, 0.2269], ["Ti", 0.9314, 0.778, 0.7617], ["N", 0.6475, 0.7117, 0.3384], ["Ti", 0.635, 0.8788, 0.366], ["O", 0.7825, 0.9916, 0.5283], ["Ti", 0.5208, 0.1061, 0.8466], ["O", 0.9007, 0.8521, 0.507], ["O", 0.8104, 0.6575, 0.4289], ["O", 0.922, 0.6213, 0.7946], ["O", 0.1774, 0.6188, 0.7731], ["O", 0.9951, 0.237, 0.6285], ["O", 0.7496, 0.6754, 0.5756], ["O", 0.3691, 0.4331, 0.3084], ["O", 0.4848, 0.9552, 0.3441], ["N", 0.8256, 0.9136, 0.3995], ["O", 0.1844, 0.4322, 0.3788], ["N", 0.5491, 0.4026, 0.6252], ["Ti", 0.1565, 0.4369, 0.6334], ["O", 0.4724, 0.527, 0.4421], ["Ti", 0.5603, 0.395, 0.4415], ["Ti", 0.5056, 0.0918, 0.7227], ["O", 0.7582, 0.4725, 0.6982], ["O", 0.2137, 0.0624, 0.6761], ["Ti", 0.2085, 0.0596, 0.4002], ["O", 0.2996, 0.5825, 0.674], ["N", 0.092, 0.7607, 0.262], ["O", 0.1454, 0.6867, 0.3662], ["O", 0.3351, 0.9628, 0.43], ["O", 0.0568, 0.7487, 0.7063], ["N", 0.392, 0.8557, 0.5431], ["Ti", 0.9096, 0.0065, 0.4666], ["O", 0.583, 0.4354, 0.3675], ["Ti", 0.9495, 0.0644, 0.3411], ["Ti", 0.5569, 0.5644, 0.5926], ["Ti", 0.992, 0.0644, 0.7929], ["O", 0.3901, 0.4382, 0.5495], ["O", 0.9325, 0.3976, 0.3723], ["Ti", 0.3741, 0.2277, 0.6385], ["Ti", 0.1983, 0.7027, 0.5381], ["O", 0.997, 0.1889, 0.7284], ["O", 0.5953, 0.1059, 0.5301], ["Ti", 0.3628, 0.5569, 0.4987], ["Ti", 0.479, 0.0932, 0.2893], ["Ti", 0.0201, 0.5938, 0.3088], ["O", 0.7779, 0.3581, 0.5851], ["Ti", 0.6723, 0.3948, 0.3054], ["O", 0.9015, 0.3489, 0.4849], ["O", 0.9289, 0.9129, 0.2965], ["Ti", 0.0657, 0.1195, 0.6688], ["N", 0.574, 0.9289, 0.4385], ["Ti", 0.333, 0.7063, 0.7283], ["N", 0.2606, 0.6538, 0.4676], ["H", 0.4409, 0.8944, 0.2281], ["H", 0.1021, 0.7514, 0.2195], ["H", 0.1264, 0.0954, 0.2133], ["H", 0.2689, 0.3738, 0.208], ["H", 0.5322, 0.3491, 0.8743], ["H", 0.4945, 0.8899, 0.8941], ["H", 0.9646, 0.8635, 0.8668], ["H", 0.6985, 0.9812, 0.7773]]}, "structure_after_r2scan": {"lattice_angstrom": [[10.97, 0.0, 0.0], [-5.485, 9.5, 0.0], [0.0, 0.0, 23.622]], "sites_fractional": [["W", 0.1658, 0.6138, 0.0548], ["S", 0.8347, 0.2811, 0.9886], ["S", 0.8322, 0.2803, 0.1213], ["W", 0.3332, 0.9478, 0.0539], ["S", 0.9994, 0.6131, 0.9878], ["S", 0.9989, 0.6143, 0.1209], ["W", 0.166, 0.1134, 0.0539], ["S", 0.8325, 0.781, 0.9875], ["S", 0.833, 0.7806, 0.1206], ["W", 0.3327, 0.4477, 0.0543], ["S", 0.9993, 0.1144, 0.9879], ["S", 0.9993, 0.1125, 0.1209], ["W", 0.4995, 0.781, 0.0546], ["S", 0.1654, 0.4471, 0.9882], ["S", 0.1664, 0.4481, 0.1211], ["W", 0.5001, 0.2816, 0.0537], ["S", 0.1663, 0.9473, 0.9871], ["S", 0.1659, 0.9459, 0.1198], ["W", 0.6662, 0.6142, 0.0542], ["S", 0.3323, 0.2812, 0.9876], ["S", 0.3338, 0.2803, 0.1199], ["W", 0.8325, 0.9473, 0.0543], ["S", 0.4993, 0.6144, 0.9879], ["S", 0.4998, 0.6142, 0.1209], ["W", 0.6662, 0.1145, 0.0542], ["S", 0.3317, 0.7791, 0.9885], ["S", 0.3328, 0.7814, 0.1209], ["W", 0.8328, 0.4471, 0.0545], ["S", 0.4996, 0.115, 0.9877], ["S", 0.4996, 0.1157, 0.1201], ["W", 0.9992, 0.7803, 0.0537], ["S", 0.6673, 0.4481, 0.9875], ["S", 0.6659, 0.4474, 0.1207], ["W", 0.9998, 0.2805, 0.0551], ["S", 0.6658, 0.9475, 0.9877], ["S", 0.6662, 0.9481, 0.1209], ["O", 0.4814, 0.4468, 0.7728], ["O", 0.7514, 0.0562, 0.3294], ["O", 0.1946, 0.1856, 0.7891], ["O", 0.2008, 0.8691, 0.5911], ["N", 0.1155, 0.0997, 0.4693], ["O", 0.1855, 0.3785, 0.4843], ["N", 0.3138, 0.0753, 0.3271], ["Ti", 0.1099, 0.9357, 0.3013], ["O", 0.2005, 0.3039, 0.2337], ["Ti", 0.5983, 0.4907, 0.7108], ["Ti", 0.5265, 0.0783, 0.4278], ["O", 0.6243, 0.2843, 0.4381], ["Ti", 0.809, 0.7485, 0.3622], ["Ti", 0.9952, 0.5544, 0.7427], ["Ti", 0.4562, 0.5714, 0.3625], ["O", 0.4645, 0.2554, 0.8568], ["O", 0.6993, 0.2349, 0.8752], ["Ti", 0.8495, 0.67, 0.5067], ["Ti", 0.6677, 0.803, 0.7129], ["O", 0.7196, 0.886, 0.6421], ["N", 0.4815, 0.1196, 0.631], ["O", 0.9801, 0.2381, 0.296], ["Ti", 0.4098, 0.0417, 0.5631], ["Ti", 0.2661, 0.2546, 0.5032], ["O", 0.9013, 0.3624, 0.7666], ["Ti", 0.1907, 0.8921, 0.6654], ["Ti", 0.7384, 0.3192, 0.5098], ["O", 0.3465, 0.8879, 0.6982], ["O", 0.9168, 0.1489, 0.8401], ["Ti", 0.675, 0.3273, 0.6466], ["N", 0.504, 0.2874, 0.2649], ["Ti", 0.1629, 0.3991, 0.3014], ["Ti", 0.8277, 0.8897, 0.5821], ["O", 0.7682, 0.9533, 0.7633], ["O", 0.6461, 0.2341, 0.3379], ["Ti", 0.3123, 0.7894, 0.4017], ["O", 0.0143, 0.6762, 0.515], ["O", 0.953, 0.1841, 0.4181], ["Ti", 0.8042, 0.2217, 0.8204], ["N", 0.4954, 0.2675, 0.7128], ["O", 0.5313, 0.7104, 0.5354], ["O", 0.7104, 0.1942, 0.6839], ["O", 0.4185, 0.7214, 0.364], ["O", 0.6912, 0.4691, 0.5098], ["O", 0.8402, 0.6063, 0.3242], ["O", 0.5569, 0.6193, 0.6671], ["N", 0.1488, 0.1613, 0.3446], ["Ti", 0.044, 0.3691, 0.4319], ["O", 0.123, 0.5269, 0.2752], ["O", 0.5041, 0.771, 0.7467], ["O", 0.9993, 0.9982, 0.6086], ["O", 0.7383, 0.6912, 0.7415], ["O", 0.3854, 0.0711, 0.784], ["N", 0.629, 0.097, 0.784], ["Ti", 0.3809, 0.2528, 0.783], ["O", 0.381, 0.2682, 0.4461], ["O", 0.1876, 0.0707, 0.2367], ["Ti", 0.57, 0.896, 0.5204], ["O", 0.8332, 0.4023, 0.2713], ["O", 0.4485, 0.9345, 0.8806], ["O", 0.3264, 0.167, 0.5593], ["Ti", 0.9075, 0.2726, 0.6882], ["N", 0.0247, 0.4629, 0.6701], ["O", 0.0765, 0.8985, 0.3809], ["O", 0.9852, 0.9594, 0.7222], ["Ti", 0.8363, 0.2734, 0.3199], ["N", 0.9693, 0.8984, 0.8262], ["O", 0.2444, 0.3009, 0.6517], ["Ti", 0.3115, 0.2395, 0.2853], ["O", 0.2005, 0.5618, 0.5658], ["O", 0.469, 0.9885, 0.2366], ["Ti", 0.9312, 0.7826, 0.7622], ["N", 0.636, 0.7192, 0.3408], ["Ti", 0.6265, 0.8917, 0.3684], ["O", 0.7823, 0.9979, 0.531], ["Ti", 0.5195, 0.1026, 0.8447], ["O", 0.9015, 0.8594, 0.5062], ["O", 0.7675, 0.6396, 0.4327], ["O", 0.9254, 0.6267, 0.794], ["O", 0.177, 0.6256, 0.7671], ["O", 0.0005, 0.24, 0.6264], ["O", 0.7556, 0.685, 0.5778], ["O", 0.3649, 0.4407, 0.3057], ["O", 0.4845, 0.9739, 0.3564], ["N", 0.8244, 0.9205, 0.4011], ["O", 0.1933, 0.4457, 0.3771], ["N", 0.5552, 0.4111, 0.6243], ["Ti", 0.1579, 0.4419, 0.6299], ["O", 0.4647, 0.5391, 0.441], ["Ti", 0.5829, 0.4337, 0.4397], ["Ti", 0.5049, 0.0946, 0.7201], ["O", 0.7628, 0.4751, 0.6981], ["O", 0.2233, 0.0709, 0.6756], ["Ti", 0.2106, 0.0754, 0.404], ["O", 0.3061, 0.5883, 0.6684], ["N", 0.0915, 0.7726, 0.2659], ["O", 0.1436, 0.6959, 0.3682], ["O", 0.3373, 0.9793, 0.439], ["O", 0.0445, 0.745, 0.7021], ["N", 0.4024, 0.8662, 0.5518], ["Ti", 0.9101, 0.0149, 0.4679], ["O", 0.575, 0.4465, 0.3635], ["Ti", 0.9452, 0.0713, 0.3424], ["Ti", 0.5576, 0.5692, 0.5935], ["Ti", 0.9935, 0.0694, 0.7931], ["O", 0.3843, 0.4458, 0.5516], ["O", 0.9372, 0.407, 0.3704], ["Ti", 0.3774, 0.2382, 0.6365], ["Ti", 0.2035, 0.7182, 0.5375], ["O", 0.996, 0.1904, 0.7269], ["O", 0.5838, 0.1179, 0.5149], ["Ti", 0.3516, 0.5635, 0.4985], ["Ti", 0.4768, 0.099, 0.2952], ["Ti", 0.0175, 0.602, 0.31], ["O", 0.7781, 0.347, 0.5845], ["Ti", 0.6678, 0.4025, 0.3046], ["O", 0.9064, 0.3643, 0.4822], ["O", 0.9229, 0.9114, 0.3017], ["Ti", 0.0717, 0.1253, 0.6693], ["N", 0.5768, 0.932, 0.4424], ["Ti", 0.3295, 0.7125, 0.7214], ["N", 0.2778, 0.6807, 0.4682], ["H", 0.3962, 0.8967, 0.2244], ["H", 0.0955, 0.7645, 0.2229], ["H", 0.1287, 0.0945, 0.214], ["H", 0.2674, 0.3774, 0.209], ["H", 0.531, 0.3431, 0.8745], ["H", 0.4621, 0.8566, 0.8718], ["H", 0.9577, 0.8665, 0.8673], ["H", 0.7025, 0.9823, 0.7782]]}, "definitions": "The barrier for holes is the channel's valence edge less the insulator's, and that for electrons is the insulator's conduction edge less the channel's. By our own rule, the glass's valence edge passes over one filled level for every 20 anions, which in oxides usually puts it 0.2 to 0.7 eV under the highest, and with nitrogen can put it further. Its conduction edge passes over up to as many empty levels that are spread over fewer than ten atoms.", "run_times": ["r²SCAN and HSE06 on the channel in our DFT code, 2 runs (3 to 12 atoms): 22 to 28 s each on 16 vCPUs (AMD EPYC, Intel Xeon).", "melt, quench and vibrations of the glass with PET-MAD, 6 runs (107 atoms): 2,569 to 3,257 s each on 4 vCPUs (AMD EPYC).", "r²SCAN relaxation of the glass in our DFT code, 6 runs (107 atoms): 249 to 757 s each on 16 vCPUs (AMD EPYC).", "levels of the glass in our DFT code, once with HSE06 and twice with dielectric-dependent PBE0, 6 runs (107 atoms): 299 to 1,063 s each on 16 vCPUs (AMD EPYC, Intel Xeon).", "melt and quench of the film with PET-MAD, 16 runs (130 atoms): 1,856 to 2,684 s each on 4 vCPUs (AMD EPYC).", "relaxation of the sheet on the film with PET-MAD and D3, 16 runs (166 atoms): 508 to 703 s each on 4 vCPUs (AMD EPYC).", "r²SCAN+rVV10 relaxation of the stack in our DFT code, 16 runs (166 atoms): 76 to 157 s each on 16 vCPUs (AMD EPYC, Intel Xeon)."]}